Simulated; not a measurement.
{"formula": "Mn3O4", "space_group": "I4_1/amd", "property": "the electronic and static permittivities, Born charges and optical vibrations at Γ", "method": {"name": "the dielectric response, starting from the crystal as relaxed in r²SCAN+D4", "program": "our DFT code", "run_in": "PBEsol+U", "as_run": ["Perturbation theory here doesn't take r²SCAN+D4 with spin, so the crystal was relaxed again in PBEsol+U, with a U of 3.9 eV on Mn. Its cell is then 2.2% larger, and its gap on the k-mesh is 1.34 eV."], "in_general": "Perturbation theory gives the electronic permittivity and Born charges, without dispersion corrections. Where it can't take the ground state's functional, the crystal is relaxed in another. Harmonic vibrations give the ions' part. Against measurements, r²SCAN's electronic permittivity was typically 5% off (HSE06's 2%), at worst 31% high or 66% low, and the top frequency 3%. Across 120 crystals, r²SCAN's static permittivity was typically 4% off below 20, and 21% above. Our DFT code gives the electrons' response and force constants. A repeat uses VASP. Our own scripts take slopes where VASP gives only forces or Berry phases, impose symmetry and sum rules, find the modes, and apply Gonze and Lee's formulas.", "caveats": ["In our tests on other crystals, without a U, PBEsol's electronic permittivity was typically 10% above measurement, and more at narrow gaps."]}, "notes": ["Our DFT code calculated the response to a field and the vibrations at Γ by perturbation theory in PBEsol+U, for the relaxed crystal, in its magnetic order and averaged over that order's domains."], "values": {"electronic_permittivity": 5.7, "static_permittivity": 11.7, "refractive_index": 2.387, "birefringence": 0.309, "lowest_optical_vibration_at_Γ_in_cm⁻¹": 121, "highest_vibration_at_Γ_without_the_longitudinal_shift_in_cm⁻¹": 625, "highest_vibration_at_Γ_with_the_longitudinal_shift_in_cm⁻¹": 672}, "structure": {"origin_choice": 2, "cell": {"a": 5.735, "c": 9.442}, "sites": [["Mn", "4a", 0, 0.75, 0.125], ["Mn", "8d", 0, 0, 0.5], ["O", "16h", 0, 0.0267, 0.2566]], "relaxed_in": "r²SCAN+D4", "starting_structure": "a measured one from the Crystallography Open Database"}, "notes_on_the_results": {"notes": ["Perturbation theory here doesn't take r²SCAN+D4 with spin, so the crystal was relaxed again in PBEsol+U, with a U of 3.9 eV on Mn. Its cell is then 2.2% larger, and its gap on the k-mesh is 1.34 eV. In our tests on other crystals, without a U, PBEsol's electronic permittivity was typically 10% above measurement, and more at narrow gaps.", "Electronic permittivity ε∞, with the ions held: 6.18 in the plane of a and b and 4.74 along c, with a mean of 5.70. Well below the gap and above the vibrations, the mean gives a refractive index of 2.387, and the birefringence is 0.309, with the lower index for a field along c.", "Born charges in e, as means over directions: Mn1 +2.34, Mn2 +2.89 (principal values +1.96, +2.20 and +4.51), O −2.03 (principal values −2.46, −2.02 and −1.61).", "Static permittivity, with the ions free and the cell held: 11.6 in the plane of a and b and 11.9 along c, with a mean of 11.7. Of the 5.99 that the ions add to the mean, 2.14 comes from the vibration at 489 cm⁻¹ (kinetic energy 66% O and 34% Mn), 1.97 from that at 281 cm⁻¹ (71% O and 29% Mn) and 0.51 from that at 237 cm⁻¹ (54% Mn and 46% O). The lowest vibration that adds 0.1 or more is at 121 cm⁻¹ (80% Mn and 20% O), and adds 0.11. The polar vibrations' mean frequency, weighted by what each adds and taken over inverse squares, is 297 cm⁻¹.", "Optical vibrations at Γ, without the longitudinal shift, run from 121 to 625 cm⁻¹, and number 39. The lowest one's kinetic energy is 80% Mn and 20% O, and the highest one's 100% O. With the field that a long polar wave brings, the highest frequency in any direction is 672 cm⁻¹, and that vibration's kinetic energy is 71% O and 29% Mn."]}, "run_times": {"this_calculation": ["Our DFT code, PBEsol+U single point, 4 runs (14 atoms, spin-polarised): from 7 s (32 k-points, light settings) to 19 s (4×4×4 k-mesh) on 4 vCPUs (AMD EPYC), summing to 50 s.", "Our DFT code, PBEsol+U single point (14 atoms, 245 k-points, spin-polarised): 39 s on 16 vCPUs (AMD EPYC).", "Our DFT code, PBEsol+U search for the lowest filling of the orbitals, 2 runs (14 atoms, 16 k-points, spin-polarised, light settings): 4 to 5 s each on 4 vCPUs (AMD EPYC).", "Our DFT code, PBEsol+U relaxation (14 atoms, 4×4×4 k-mesh, spin-polarised, 7 steps): 40 s on 16 vCPUs (AMD EPYC).", "Our DFT code, PBEsol+U single point with band energies, 3 runs (14 atoms, 245 k-points, spin-polarised): from 25 s (bands at 137 k-points) to 48 s (bands at 90 k-points) on 16 vCPUs, summing to 98 s.", "Our DFT code, PBEsol+U DFPT Γ-point phonons, permittivity and Born charges with their ground state (14 atoms, 144 k-points, 288-point k-mesh for the field's response in a reduced basis, spin-polarised): 21 min on 16 vCPUs (AMD EPYC).", "Together these used 6.5 vCPU-hours."]}}